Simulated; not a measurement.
{"title": "Selective deposition: binding and first reactions of Mo(MeCp)(CO)₂(NO) [dicarbonyl(methylcyclopentadienyl)(nitrosyl)molybdenum] on bare Co(0001)", "notation": "A star marks what is bound to the surface. MeCp is methylcyclopentadienyl, CO is carbonyl and NO is nitrosyl.", "series": [{"series": "Selective deposition: Mo(MeCp)(CO)₂(NO) [dicarbonyl(methylcyclopentadienyl)(nitrosyl)molybdenum] on each surface", "what_changes": "the surface"}, {"series": "Selective deposition: each precursor on bare Co(0001)", "what_changes": "the precursor"}], "method": {"slab": "The slab was cut from the bulk crystal, with 4 atomic layers. The lowest 2 are held at the bulk's places. For this record DFT relaxed all but the 32 held atoms of the slab's 64 (Co₆₄), in a periodic cell of 9.85 by 9.85 Å at 120° (0.84 nm²) that is 27.5 Å high.", "dft": "Plane-wave PAW DFT in our DFT code, with a cutoff of 540 eV (around which the plane waves fade out), a 3×3 mesh of k-points shifted from Γ by 0.5 and 0.5 of a step, Gaussian smearing of 0.2 eV and a dipole correction. Each gas is one molecule in a box, at the same cutoff. Structures were converged on r²SCAN+rVV10's own forces, to 0.03 eV/Å unless a doubt says otherwise, by our optimiser, in which a learned potential only chooses the next point. Each energy is then a single point with a search for lower electronic states, magnetic ones included. That search keeps the slab's magnetic order.", "search_for_poses": "Poses of the whole molecule were proposed by the learned potential PET-MAD-S 1.6.0, the learned potential PET-OMat-S 1.0.0 and another learned potential, from 320 starts and by brief heating. DFT relaxed 7 of the lowest. The bound state is the lowest that stayed whole, of those and of the reactions' own starts, and a lower one may exist.", "search_for_reactions": "The sorts of reaction were chosen by rule, from the molecule's groups and the face's sites. Each was searched with the potential PET-MAD (PET-MAD-S 1.6, learned from r²SCAN without spin), with D3(BJ) added, from many docked starts at a few sites of each kind and from the lowest poses, by climbing from half-made bonds and by driving them. DFT followed the likeliest paths of the likeliest sorts, going by their tops and by how firmly their products are held. A product is its own path's, and a lower one may lie at another site. A saddle has a negative curvature in DFT, and was followed down on both sides. No barrier was searched for between the gas, the bound state and a path's own start. A lower path, or another reaction altogether, may exist.", "warnings": "The optimiser's points go through the program's interface for dynamics, which can warn of a trajectory's energy whenever the search jumps to an unrelated structure. A real change of electronic state at a given structure shows against its single point, and is then listed as a doubt.", "states": "All of these are r²SCAN+rVV10's, unless a key names another method. An atom's number is its place in the cell, and a bonded neighbour is any atom within about 1.3 times the sum of the covalent radii, which at a saddle can be a mere contact. Energies count from the surface before the step, with any arriving gas far away. An imaginary wavenumber is from DFT's curvature along a direction that the optimiser's model gave, so its size is a lower limit. Atoms' moments are Hirshfeld's. Where a molecule has no bound empty level, its LUMO is a state of its box. A d band's centre is taken from 10 eV below the Fermi level to 5 eV above. The dipole is the whole cell's, and is positive where its positive end is on top. Lists of vibrations hold the other atoms still, and so can give a smaller imaginary one. Positions are those of the molecule and the atoms that hold it, with the vacuum along +z."}, "known_errors": ["This method's transition states missed our check against measurements: r²SCAN+rVV10 put 18 of 19, mostly of small molecules on silicon and metals, lower against the gas than experiments do, and was off by 0.38 eV on average (76% of their mean size, or 3.7 decades in a rate at 250 °C), and rev-vdW-DF2 by 0.30 eV (59%). A second check judged r²SCAN+rVV10's mean errors by pass marks that we fixed beforehand. Its measurements are mostly of small molecules, and its desorptions mostly of weakly bound ones, near 200 K. The 55 free-energy barriers to desorption from metals were 22% off, mostly too high, which passes, but is no better than guessing one value for all (rev-vdW-DF2 was 30% off, mostly too low, and misses). Without Au and Ag r²SCAN+rVV10's error is 32%, which would miss. The 31 on bare oxides and graphite were 18% off, which passes (rev-vdW-DF2 was 29% off, and misses). The 20 prefactors of desorption were 1.5 decades off, mostly too high, which only just passes, but is no better than guessing one value for all. The 16 free-energy barriers to a first reaction on metals were 26% off, mostly too low, which misses (rev-vdW-DF2 was 26% off, mostly too low, and misses). The 14 free-energy barriers to a layer's decomposition on metals were 51% off, mostly too high, which misses, and is no better than guessing one value for all (rev-vdW-DF2 was 50% off, and misses). The worst was four times too high, in a perfect layer that left its fragments no free site, and 3 more layers gave no value. The 10 chances that a precursor reacts at a collision were 4.2 decades off, too high in 8, which misses, and is no better than guessing one value for all (rev-vdW-DF2 was 4.0 decades off, too high in 8, and misses). About half of those references are our estimates from the dose that saturates a face, whereas the calculation is for its best site. The 12 chances that H₂ or CH₄ reacts at a collision with a metal were 1.6 decades off, too high in 12, which passes (rev-vdW-DF2 was 1.0 decades off, too high in 10, and passes). The 43 full layers' densities were 27% off, which misses. On metals the outcome was right for 42 of 43 molecules that react on heating, and 18 of 27 that leave whole, which misses. Another 5 of its slowest cases hadn't ended. No rate was checked for a precursor of Mo, Ru or Hf, on a native oxide, or for any precursor on a layer.", "In r²SCAN+rVV10, 39 bound states moved by 0.02 eV on average (1% of the binding), and by 0.2 eV at most. The tops of 34 fastest reactions moved by 0.11 eV (11% of the barrier): four were lower by 0.1 to 0.5 eV, and three were higher, the worst by 0.8 and 1.2 eV. Once a slower reaction's top fell by 0.5 eV, which made it the fastest. Both searches share their potentials and their rules for sites, so they can miss the same path.", "Four cases with cobalt's spin, three of them on its oxide, were repeated in VASP as r²SCAN+rVV10 single points. Of their 14 energies, 12 agree within 0.03 eV (by 1% of their mean size, on average). The other two are 0.4 and 1.1 eV higher in VASP (32% and 24%), which kept another spin in the first, and probably another electronic state in the second. Two repeats on the metal didn't finish.", "Outside the rates, energies are electronic ones, extrapolated to no smearing, with no zero-point, thermal or entropy terms and no spin–orbit coupling. They hold for this slab and coverage, and the slab's size wasn't varied for this case.", "The face is one ideal slab, without steps, defects or impurities other than any that its description names, and it carries one such molecule in each cell.", "These are calculated steps on ideal slabs, and no forecast of whether or where a film grows, even where the methods agree. A rule that we built on such steps called 22 of 50 published cases of selective deposition rightly (44%), where always saying “no selectivity” gets 25."], "binding": {"value": {"quantity": "adsorption energy, which is negative where it binds. With its sign turned it's the barrier to desorption, if none lies in the way of adsorption", "eV": {"r²SCAN+rVV10": -3.25, "optB88-vdW": -2.96, "rev-vdW-DF2": -3.07, "RPBE": -0.34}}, "relaxed_poses_above_the_lowest_in_r²SCAN+rVV10_eV": "0.00 (it reacted), 0.36, 0.39, 0.53 (it reacted), 0.60 (it reacted), 2.75, 2.82. These are the relaxations' own energies, before any search for a lower magnetic state.", "held_by": "5 bonds between its C and the face's Co, 3 bonds between its N and the face's Co, 4 bonds between its Mo and the face's Co and 3 bonds between its O and the face's Co", "shortest_distances_Å": {"its C to the face's Co": 1.87, "its N to the face's Co": 1.88, "its Mo to the face's Co": 2.6}, "its_most_stretched_bond": "N–O, by 12%", "states": {"the surface alone": {"bonded_neighbours_Å": {"Co50": "9 Co at 2.39 to 2.46", "Co55": "9 Co at 2.39 to 2.46"}, "bader_charges_e": {"Co50": -0.02, "Co55": -0.02}, "moments_muB": {"cell": 114.57, "Co50": 1.8, "Co55": 1.8}, "work_function_eV": 5.11, "d_band_centres_from_the_fermi_level_eV": {"Co50": -1.72, "Co55": -1.72}, "cell's_moment_by_method_muB": {"r²SCAN+rVV10": 114.6, "rev-vdW-DF2": 106.6, "optB88-vdW": 106.2, "RPBE": 107.5}, "dipole_e_Å": 0.02}, "the free molecule": {"bonded_neighbours_Å": {"Mo65": "N83 1.81, C81 1.98, C79 1.98, C70 2.35, C71 2.36, C69 2.37, C66 2.38, C67 2.40", "C79": "O80 1.15, Mo65 1.98", "C81": "O82 1.15, Mo65 1.98"}, "bader_charges_e": {"Mo65": 1.51, "C79": 0.86, "C81": 0.86}, "homo_lumo_gap_eV": {"r²SCAN+rVV10": 2.92}}, "the bound molecule": {"bonded_neighbours_Å": {"Co50": "C79 1.87, 9 Co at 2.38 to 2.57, Mo65 2.62", "Co55": "C81 1.92, 9 Co at 2.43 to 2.52, Mo65 2.96", "Mo65": "N83 2.01, C79 2.06, C81 2.08, C66 2.32, C71 2.32, C70 2.33, C69 2.33, C67 2.36, Co54 2.60, Co50 2.62, Co55 2.96, Co49 3.12", "C79": "O80 1.23, Co50 1.87, Co62 2.34, Mo65 2.06", "C81": "O82 1.24, Co55 1.92, Co59 2.15, Co54 2.21, Mo65 2.08"}, "bader_charges_e": {"Co50": -0.03, "Co55": 0.1, "Mo65": 1.44, "C79": 0.4, "C81": 0.28, "sum over the atoms from the gas": -1.56}, "moments_muB": {"cell": 113.62, "Co50": 1.36, "Co55": 1.47, "Mo65": 0.01, "C79": -0.06, "C81": -0.09}, "work_function_eV": 3.82, "dipole_e_Å": 0.62}}, "vibrations": {"method": "r²SCAN+rVV10, harmonic, with imaginary wavenumbers written as negative", "moving_atoms": "C8H7MoNO3", "zero_point_energy_less_the_reactants_eV": -0.05, "wavenumbers_per_cm": [3237, 3228, 3221, 3214, 3125, 3089, 3018, 1527, 1507, 1487, 1484, 1436, 1427, 1404, 1392, 1364, 1258, 1257, 1081, 1073, 1063, 1052, 1048, 995, 940, 935, 913, 866, 853, 840, 637, 631, 616, 614, 501, 477, 438, 428, 411, 386, 379, 373, 366, 351, 339, 337, 310, 282, 273, 216, 169, 150, 149, 125, 109, 105, 78, 64, 61, 51]}, "positions_Å": "Co49 1.19 0.75 12.13; Co50 -0.06 2.82 11.99; Co53 3.75 0.67 12.07; Co54 2.51 2.88 12.12; Co55 1.21 4.96 12.12; Co59 3.73 5.01 12.05; Co62 -2.52 2.85 12.07; Mo65 1.12 2.97 14.32; C66 1.54 1.83 16.29; C67 2.39 2.97 16.30; C68 3.88 2.96 16.33; C69 1.54 4.11 16.31; C70 0.19 3.68 16.33; C71 0.19 2.26 16.32; H72 1.88 0.80 16.22; H73 4.23 2.91 17.37; H74 4.28 3.87 15.88; H75 4.28 2.10 15.79; H76 1.88 5.14 16.29; H77 -0.69 4.31 16.32; H78 -0.69 1.63 16.29; C79 -0.83 3.09 13.67; O80 -1.98 3.12 14.11; C81 2.34 4.50 13.61; O82 3.28 5.16 14.08; N83 2.23 1.51 13.50; O84 3.25 0.84 13.99"}, "reactions": [{"sort": "scission of its N–O bond", "equation": "Mo(MeCp)(CO)₂(NO) → O* + C₈H₇MoNO₂*", "reacting_bonds": {"where_the_path's_search_began": "over one Co atom", "bonds_to_break": ["N83–O84"], "pairs_that_the_search_drew_together": ["N83–Co52", "O84–Co52"]}, "outcome": "One saddle was found on the path. The product has a lower form, which a learned potential found and DFT relaxed, and the way to it wasn't calculated. The reaction energy is that form's.", "doubts": ["Some of these results are doubtful; see the notes after them."], "values": [{"quantity": "barrier, from the bound molecule to the highest saddle", "eV": {"rev-vdW-DF2": 0.61, "RPBE": 0.88}}, {"quantity": "energy of the highest saddle, from the reactants apart", "eV": {"optB88-vdW": -2.37, "rev-vdW-DF2": -2.47, "RPBE": 0.54}}, {"quantity": "reaction energy with all the products on the surface, from the reactants apart", "eV": {"r²SCAN+rVV10": -5.43, "optB88-vdW": -5.09, "rev-vdW-DF2": -5.2, "RPBE": -2.09}}], "states": [{"state": "the path's start", "is": "a minimum", "energy_eV": -2.82, "lengths_Å": {"N83–O84": 1.37, "N83–Co52": 1.9, "O84–Co52": 2.01}, "bonded_neighbours_Å": {"Co52": "N83 1.90, O84 2.01, C79 2.09, 9 Co at 2.41 to 2.55, Mo65 2.93", "N83": "O84 1.37, Co64 1.89, Co52 1.90, Mo65 2.27", "O84": "N83 1.37, Co52 2.01, Co49 2.03"}, "bader_charges_e": {"Co52": 0.33, "N83": -0.52, "O84": -0.64, "sum over the atoms from the gas": -1.57}, "moments_muB": {"cell": 113.59, "Co52": 1.35, "N83": -0.05, "O84": 0.04}, "work_function_eV": 4.07, "dipole_e_Å": 0.5, "other_bonds_since_the_reactants": "Co49–O84, Co50–C81, Co50–O82, Co51–Mo65, Co51–C79, Co51–C81, Co52–Mo65, Co52–C79 and 6 more formed, and Mo65–C79 parted"}, {"state": "the saddle", "is": "a saddle", "lengths_Å": {"N83–O84": 1.63, "N83–Co52": 1.9, "O84–Co52": 1.92}, "imaginary_wavenumber_per_cm": 525, "bonded_neighbours_Å": {"Co52": "N83 1.90, O84 1.92, C79 2.17, 9 Co at 2.40 to 2.61, Mo65 3.02", "N83": "O84 1.63, Co64 1.88, Co52 1.90, Co63 2.25, Mo65 2.15", "O84": "N83 1.63, Co49 1.92, Co52 1.92"}, "bader_charges_e": {"Co52": 0.39, "N83": -0.75, "O84": -0.72, "sum over the atoms from the gas": -1.84}, "moments_muB": {"cell": 114.06, "Co52": 1.45, "N83": 0.0, "O84": 0.1}, "work_function_eV": 4.12, "dipole_e_Å": 0.48, "other_bonds_since_the_reactants": "Co49–O84, Co50–C81, Co50–O82, Co51–Mo65, Co51–C79, Co51–C81, Co52–Mo65, Co52–C79 and 7 more formed, and Mo65–C79 parted"}, {"state": "the path's end", "is": "a minimum", "energy_eV": -5.03, "lengths_Å": {"N83–O84": 2.91, "N83–Co52": 1.94, "O84–Co52": 1.97}, "bonded_neighbours_Å": {"Co52": "N83 1.94, O84 1.97, C79 2.26, 9 Co at 2.45 to 2.60, Mo65 2.91", "N83": "Co63 1.87, Co64 1.87, Co52 1.94, Mo65 1.93", "O84": "Co49 1.83, Co53 1.84, Co52 1.97"}, "bader_charges_e": {"Co52": 0.52, "N83": -1.16, "O84": -1.01, "sum over the atoms from the gas": -2.46}, "moments_muB": {"cell": 114.53, "Co52": 1.62, "N83": 0.03, "O84": 0.28}, "work_function_eV": 3.98, "dipole_e_Å": 0.54, "other_bonds_since_the_reactants": "Co49–O84, Co50–C81, Co50–O82, Co51–Mo65, Co51–C79, Co51–C81, Co52–Mo65, Co52–C79 and 8 more formed, and Mo65–C79 parted"}, {"state": "the settled product", "bonded_neighbours_Å": {"Co52": "N83 1.90, C79 2.16, 9 Co at 2.44 to 2.54", "N83": "Co63 1.87, Co64 1.87, Co52 1.90, Mo65 1.98", "O84": "Co54 1.85, Co53 1.87, Co49 1.87"}, "bader_charges_e": {"Co52": 0.33, "N83": -1.17, "O84": -1.04}, "moments_muB": {"cell": 114.17, "Co52": 1.62, "N83": 0.07, "O84": 0.22}, "work_function_eV": 4.0, "dipole_e_Å": 0.54}], "vibrations_at_its_top": {"method": "r²SCAN+rVV10, harmonic, with imaginary wavenumbers written as negative", "moving_atoms": "C8H7MoNO3", "zero_point_energy_less_the_reactants_eV": -0.14, "wavenumbers_per_cm": [3236, 3220, 3216, 3170, 3115, 3066, 3005, 1540, 1502, 1483, 1467, 1455, 1424, 1403, 1388, 1368, 1251, 1250, 1079, 1057, 1041, 1039, 989, 936, 922, 870, 856, 838, 816, 639, 609, 605, 557, 486, 451, 434, 422, 401, 393, 379, 376, 363, 357, 344, 336, 321, 298, 273, 223, 189, 164, 159, 139, 139, 121, 100, 64, 56, 27, -521]}, "positions_Å": {"the saddle": "Co49 -3.67 9.24 12.14; Co50 0.04 2.81 12.07; Co51 -1.18 4.99 12.10; Co52 -2.39 7.07 12.16; Co56 0.05 7.12 12.08; Co62 -2.48 2.91 12.11; Co63 -3.76 4.99 11.89; Co64 -4.99 7.06 12.06; Mo65 -2.82 4.88 14.19; C66 -4.58 3.61 15.18; C67 -3.34 3.11 15.69; C68 -2.88 1.69 15.62; C69 -2.70 4.18 16.36; C70 -3.54 5.33 16.29; C71 -4.71 4.96 15.57; H72 -5.31 3.03 14.64; H73 -3.27 1.20 14.73; H74 -3.26 1.15 16.49; H75 -1.80 1.61 15.62; H76 -1.72 4.13 16.83; H77 -3.32 6.31 16.69; H78 -5.52 5.62 15.29; C79 -0.84 6.32 13.48; O80 -1.12 6.24 14.67; C81 -1.28 3.63 13.64; O82 -0.32 3.00 14.11; N83 -3.76 6.65 13.41; O84 -3.09 8.13 13.59", "the settled product": "Co49 -3.75 9.25 12.04; Co50 -0.02 2.82 11.99; Co51 -1.19 4.98 12.14; Co52 -2.46 7.06 12.13; Co53 -1.19 9.23 12.04; Co54 -2.46 11.42 12.03; Co56 0.00 7.11 12.08; Co62 -2.49 2.87 12.12; Co63 -3.76 4.93 11.92; Co64 -4.92 7.10 12.15; Mo65 -2.82 4.76 14.28; C66 -4.70 3.49 15.05; C67 -3.55 3.05 15.75; C68 -3.02 1.66 15.77; C69 -3.06 4.17 16.50; C70 -3.91 5.28 16.25; C71 -4.91 4.86 15.35; H72 -5.35 2.86 14.44; H73 -3.29 1.13 14.86; H74 -3.45 1.11 16.61; H75 -1.93 1.65 15.87; H76 -2.17 4.16 17.10; H77 -3.78 6.28 16.65; H78 -5.68 5.49 14.92; C79 -0.96 6.30 13.48; O80 -1.23 6.27 14.68; C81 -1.07 3.50 13.39; O82 -0.98 3.59 14.63; N83 -3.71 6.22 13.28; O84 -2.46 9.98 13.19"}, "notes_on_the_results": {"doubts": ["By the path's start, Co51–Mo65, Co51–C79, Co52–Mo65, Co52–C79, Co56–C79, Co62–Mo65, Co63–Mo65, Co64–N83 and 1 more formed, and Mo65–C79 and Mo65–N83 parted too. The energies include that."]}}, {"sort": "scission of its Mo–CO bond", "equation": "Mo(MeCp)(CO)₂(NO) → Mo(MeCp)(CO)(NO)* + CO*", "reacting_bonds": {"where_the_path's_search_began": "with only the ligand brought to a Co atom bonded to nine Co", "bonds_to_break": ["Mo65–C79"], "pairs_that_the_search_drew_together": ["C79–Co49"]}, "outcome": "One saddle was found on the path.", "doubts": ["Some of these results are doubtful; see the notes after them."], "values": [{"quantity": "barrier, from the bound molecule to the highest saddle", "eV": {"r²SCAN+rVV10": 0.4, "optB88-vdW": 0.34, "rev-vdW-DF2": 0.35, "RPBE": 0.42}, "agreement": "The slab's 3 methods with dispersion span 0.06 eV, or 15% of r²SCAN+rVV10's value."}, {"quantity": "energy of the highest saddle, from the reactants apart", "eV": {"r²SCAN+rVV10": -2.85, "optB88-vdW": -2.63, "rev-vdW-DF2": -2.72, "RPBE": 0.08}}, {"quantity": "reaction energy with all the products on the surface, from the reactants apart", "eV": {"r²SCAN+rVV10": -3.53, "optB88-vdW": -3.19, "rev-vdW-DF2": -3.24}}], "notes": ["In the potential, 7 of the 17 paths that were found reached the product with no saddle."], "states": [{"state": "the saddle", "is": "a saddle", "energy_eV": -2.85, "lengths_Å": {"Mo65–C79": 2.91, "C79–Co49": 1.85}, "imaginary_wavenumber_per_cm": 116, "bonded_neighbours_Å": {"Co49": "C79 1.85, C81 2.06, 9 Co at 2.44 to 2.58, Mo65 2.71", "Mo65": "N83 2.03, C81 2.03, C70 2.29, C69 2.32, C71 2.32, C66 2.35, C67 2.38, Co50 2.50, Co61 2.68, Co49 2.71", "C79": "O80 1.20, Co49 1.85, Co53 1.89"}, "bader_charges_e": {"Co49": 0.11, "Mo65": 1.35, "C79": 0.58, "sum over the atoms from the gas": -1.5}, "moments_muB": {"cell": 113.83, "Co49": 0.96, "Mo65": 0.4, "C79": -0.1}, "work_function_eV": 4.19, "dipole_e_Å": 0.45, "other_bonds_since_the_reactants": "Co49–C81, Co50–Mo65, Co50–N83, Co53–C79, Co54–N83, Co55–N83, Co55–O84, Co61–Mo65 and 3 more formed"}, {"state": "the path's end", "is": "a minimum", "energy_eV": -3.53, "lengths_Å": {"Mo65–C79": 3.93, "C79–Co49": 1.91}, "bonded_neighbours_Å": {"Co49": "C79 1.91, C81 2.19, N83 2.05, 8 Co at 2.47 to 2.81, Mo65 2.74", "Mo65": "N83 1.93, C81 2.01, C69 2.33, C70 2.33, C71 2.34, C66 2.35, C67 2.36, Co61 2.51, Co50 2.56, Co62 2.73, Co49 2.74", "C79": "O80 1.19, Co49 1.91, Co53 1.97, Co52 2.03"}, "bader_charges_e": {"Co49": 0.38, "Mo65": 1.31, "C79": 0.58, "sum over the atoms from the gas": -1.57}, "moments_muB": {"cell": 113.98, "Co49": 1.08, "Mo65": 0.1, "C79": -0.08}, "work_function_eV": 4.17, "dipole_e_Å": 0.46, "other_bonds_since_the_reactants": "Co49–Mo65, Co49–C81, Co49–N83, Co50–Mo65, Co50–N83, Co52–C79, Co53–C79, Co54–N83 and 7 more formed"}], "notes_on_the_results": {"doubts": ["At the path's start Mo65–C79 parted already. No saddle was located for that, and one may lie higher."]}}, {"sort": "scission of its Mo–NO bond", "equation": "Mo(MeCp)(CO)₂(NO) → Mo(MeCp)(CO)₂* + NO*", "reacting_bonds": {"where_the_path's_search_began": "with only the ligand brought to a Co atom bonded to nine Co", "bonds_to_break": ["Mo65–N83"], "pairs_that_the_search_drew_together": ["N83–Co50"]}, "outcome": "One saddle was found on the path.", "doubts": ["Some of these results are doubtful; see the notes after them."], "values": [{"quantity": "barrier, from the bound molecule to the highest saddle", "eV": {"optB88-vdW": 0.31, "rev-vdW-DF2": 0.3, "RPBE": 0.52}}, {"quantity": "energy of the highest saddle, from the reactants apart", "eV": {"rev-vdW-DF2": -2.78, "RPBE": 0.18}}, {"quantity": "reaction energy with all the products on the surface, from the reactants apart", "eV": {"r²SCAN+rVV10": -3.21, "optB88-vdW": -3.15, "rev-vdW-DF2": -3.26, "RPBE": -0.48}}], "states": [{"state": "the saddle", "is": "a saddle", "lengths_Å": {"Mo65–N83": 2.81, "N83–Co50": 2.53}, "imaginary_wavenumber_per_cm": 65, "bonded_neighbours_Å": {"Co50": "9 Co at 2.37 to 2.57, Mo65 2.53", "N83": "O84 1.25, Co55 1.79, Co54 1.80"}, "bader_charges_e": {"Co50": -0.04, "Mo65": 1.35, "N83": -0.32, "sum over the atoms from the gas": -1.35}, "moments_muB": {"cell": 112.49, "Co50": 1.76, "Mo65": 0.15, "N83": -0.14}, "work_function_eV": 4.02, "dipole_e_Å": 0.53, "other_bonds_since_the_reactants": "Co49–Mo65, Co49–C79, Co49–C81, Co53–C79, Co54–C79, Co54–N83, Co55–N83, Co61–Mo65 and 5 more formed, and Mo65–C79 parted"}, {"state": "the path's end", "is": "a minimum", "energy_eV": -3.21, "lengths_Å": {"Mo65–N83": 3.46, "N83–Co50": 3.28}, "bonded_neighbours_Å": {"Co50": "9 Co at 2.35 to 2.59, Mo65 2.46", "Mo65": "C81 1.96, C69 2.29, C70 2.31, C67 2.36, C66 2.38, C71 2.38, C79 2.43, O80 2.21, Co50 2.46, Co49 2.56, Co61 2.76, Co54 3.04", "N83": "O84 1.22, Co54 1.86, Co59 1.87, Co55 1.91"}, "bader_charges_e": {"Co50": -0.13, "Mo65": 1.26, "N83": -0.27, "sum over the atoms from the gas": -1.35}, "moments_muB": {"cell": 112.92, "Co50": 1.75, "Mo65": 0.19, "N83": -0.15}, "work_function_eV": 4.29, "dipole_e_Å": 0.4, "other_bonds_since_the_reactants": "Co49–Mo65, Co49–C79, Co49–C81, Co50–Mo65, Co53–C79, Co54–Mo65, Co54–C79, Co54–N83 and 7 more formed, and Mo65–C79 parted"}], "notes_on_the_results": {"doubts": ["At the path's start Mo65–N83 parted already. No saddle was located for that, and one may lie higher.", "By the path's start, Co49–Mo65, Co49–C79, Co50–Mo65, Co53–C79, Co61–Mo65, Mo65–O80 and Mo65–O84 formed, and Mo65–C79 parted too. The energies include that.", "By the path's end, Co54–Mo65 and Co54–C79 formed too. The energies include that."]}}, {"sort": "scission of one of its C–H bonds", "equation": "Mo(MeCp)(CO)₂(NO) → C₈H₆MoNO₃* + H*, by C–H scission", "reacting_bonds": {"where_the_path's_search_began": "at a C bonded to two C, one H and one Mo, over one Co atom", "bonds_to_break": ["C66–H72"], "pairs_that_the_search_drew_together": ["H72–Co62", "C66–Co62"]}, "outcome": "One saddle was found on the path.", "doubts": ["Some of these results are doubtful; see the notes after them."], "values": [{"quantity": "barrier, from the bound molecule to the highest saddle", "eV": {"r²SCAN+rVV10": 1.35, "optB88-vdW": 1.24, "rev-vdW-DF2": 1.14, "RPBE": 1.65}, "agreement": "The slab's 3 methods with dispersion span 0.21 eV, or 16% of r²SCAN+rVV10's value."}, {"quantity": "energy of the highest saddle, from the reactants apart", "eV": {"r²SCAN+rVV10": -1.9, "optB88-vdW": -1.72, "rev-vdW-DF2": -1.93, "RPBE": 1.32}}, {"quantity": "reaction energy with all the products on the surface, from the reactants apart", "eV": {"r²SCAN+rVV10": -2.23, "optB88-vdW": -2.1, "rev-vdW-DF2": -2.29, "RPBE": 0.96}}], "notes": ["In the potential, 2 of the 31 paths that were found reached the product with no saddle."], "states": [{"state": "the saddle", "is": "a saddle", "energy_eV": -1.9, "lengths_Å": {"C66–H72": 1.64, "H72–Co62": 1.56, "C66–Co62": 1.98}, "imaginary_wavenumber_per_cm": 970, "bonded_neighbours_Å": {"Co62": "H72 1.56, C66 1.98, 9 Co at 2.44 to 2.70, Mo65 3.11", "C66": "C71 1.44, C67 1.45, Co62 1.98, Mo65 2.27", "H72": "Co62 1.56"}, "bader_charges_e": {"Co62": 0.14, "C66": -0.32, "H72": -0.09, "sum over the atoms from the gas": -1.83}, "moments_muB": {"cell": 113.35, "Co62": 1.34, "C66": -0.04, "H72": -0.02}, "work_function_eV": 4.12, "dipole_e_Å": 0.48, "other_bonds_since_the_reactants": "Co49–Mo65, Co49–C79, Co49–C81, Co50–Mo65, Co50–N83, Co53–C79, Co54–N83, Co55–N83 and 7 more formed, and Mo65–C79 parted"}, {"state": "the path's end", "is": "a minimum", "energy_eV": -2.23, "lengths_Å": {"C66–H72": 2.48, "H72–Co62": 1.69, "C66–Co62": 1.98}, "bonded_neighbours_Å": {"Co62": "H72 1.69, C66 1.98, 9 Co at 2.44 to 2.78", "C66": "C71 1.44, C67 1.45, Co62 1.98, Mo65 2.26", "H72": "Co62 1.69, Co63 1.73, Co58 1.75"}, "bader_charges_e": {"Co62": 0.26, "C66": -0.34, "H72": -0.32, "sum over the atoms from the gas": -2.1}, "moments_muB": {"cell": 113.32, "Co62": 1.46, "C66": -0.03, "H72": -0.01}, "work_function_eV": 4.22, "dipole_e_Å": 0.44, "other_bonds_since_the_reactants": "Co49–Mo65, Co49–C79, Co49–C81, Co50–Mo65, Co50–N83, Co53–C79, Co54–N83, Co55–N83 and 8 more formed, and Mo65–C79 parted"}], "notes_on_the_results": {"doubts": ["By the path's start, Co49–Mo65, Co49–C79, Co50–Mo65, Co53–C79, Co61–Mo65 and Mo65–O80 formed, and Mo65–C79 parted too. The energies include that."]}}], "rates": {"about": "Rates are by transition-state theory, from each named method's energies on r²SCAN+rVV10's structures, with a value for each temperature. The spread is the range of the methods' logarithms. rev-vdW-DF2 and optB88-vdW are close kin, so their agreement shows little. Gases are ideal, with their translation, rigid rotation, symmetry number and spin. Calculated vibrations are r²SCAN+rVV10's harmonic ones, of the whole molecule and of the surface's light atoms that it engages. A small imaginary one counts as real, and any under 50 cm⁻¹ is raised to that. Estimated vibrations come from a rule of ours, which turns a gas's rigid motions into soft vibrations and is fitted to calculated ones, so their prefactors are only typical ones. On 919 calculated states, most of them outside that fit, it misses the free energy's thermal part by 12% on average (about 13-fold in a rate at 280 °C), and by far more with bulky ligands, so it's shifted to match a like calculated state where there is one. Every site is taken to cover 0.2 nm², to match the calculated one, to ignore its neighbours and to trap each molecule that strikes it while it's empty. Desorption follows from that by detailed balance. “At once” marks a constant over kT/h, about 10¹³ s⁻¹, where this theory fails and no spread is given. A reaction's rate is how fast an unreacted site is converted for good, if that were its only reaction. A product can fall back until its by-product leaves, or until a further step uses it up, which is assumed to take a second. Only the time that a site spends unreacted is counted, so a rate can exceed that step's. An H atom that splits off an arriving molecule on a metal is assumed not to return. The rate includes the wait for a molecule, so it can't exceed the collisions, and methods that all reach that limit may still differ on the barrier. Tunnelling, other conformers and a weakly bound molecule's free gliding are left out, so the spread isn't the whole error. These are single steps on an ideal face, and not rates of growth.", "celsius": [150, 250, 350, 450], "gas_pressure_Pa": 10, "log10_collisions_with_a_site_per_second": [4.2, 4.2, 4.1, 4.1], "the_whole_molecule": {"vibrations": "calculated", "entropy_of_adsorption_J_per_mol_K_at_250_C_and_1_bar": -240, "desorption": {"log10_prefactor_per_second_at_250_C": 20.5, "log10_rate_constant_per_second": {"r²SCAN+rVV10": [-18.1, -10.7, -5.7, -2.2], "rev-vdW-DF2": [-16.0, -9.0, -4.3, -0.9], "optB88-vdW": [-14.7, -8.0, -3.4, -0.2], "spread": [3.4, 2.7, 2.3, 2.0]}}, "log10_share_of_sites_taken_if_it_did_not_react": {"r²SCAN+rVV10": [0.0, 0.0, 0.0, 0.0], "rev-vdW-DF2": [0.0, 0.0, 0.0, 0.0], "optB88-vdW": [0.0, 0.0, 0.0, 0.0], "spread": [0.0, 0.0, 0.0, 0.0]}}, "reactions": [{"equation": "Mo(MeCp)(CO)₂(NO) → O* + C₈H₇MoNO₂*", "vibrations": "calculated and estimated", "over_its_transition_state_from_the_bound_molecule": {"log10_prefactor_per_second_at_250_C": 13.1, "log10_rate_constant_per_second": {"rev-vdW-DF2": [8.5], "optB88-vdW": [6.5, 7.8]}}, "log10_reverse_rate_constant_per_second": {"rev-vdW-DF2": [-19.9, -13.8, -9.6, -6.6], "optB88-vdW": [-19.7, -13.6, -9.5, -6.5]}, "log10_chance_that_a_colliding_molecule_reacts_before_it_leaves": {"r²SCAN+rVV10": [0.0, 0.0, 0.0, 0.0], "rev-vdW-DF2": [0.0, 0.0, 0.0, 0.0], "optB88-vdW": [0.0, 0.0, 0.0, 0.0], "spread": [0.0, 0.0, 0.0, 0.0]}}, {"equation": "Mo(MeCp)(CO)₂(NO) → Mo(MeCp)(CO)(NO)* + CO*", "note": "By r²SCAN+rVV10 at 250 °C its product mostly falls back, so its rate rests on the assumed further step, and would be higher if that is quicker, as when its parts move apart on the metal or one of them desorbs.", "vibrations": "calculated", "over_its_transition_state_from_the_bound_molecule": {"log10_prefactor_per_second_at_250_C": 13.2, "log10_rate_constant_per_second": {"r²SCAN+rVV10": [8.7, 9.6, 10.2, 10.6], "rev-vdW-DF2": [9.3, 10.6, 10.9], "optB88-vdW": [9.5, 10.2, 10.7, 11.0]}}}, {"equation": "Mo(MeCp)(CO)₂(NO) → Mo(MeCp)(CO)₂* + NO*", "note": "By r²SCAN+rVV10 at 150 °C its product mostly falls back, so its rate rests on the assumed further step, and would be higher if that is quicker, as when its parts move apart on the metal or one of them desorbs.", "vibrations": "calculated and estimated", "over_its_transition_state_from_the_bound_molecule": {"log10_prefactor_per_second_at_250_C": 12.8, "log10_rate_constant_per_second": {"rev-vdW-DF2": [9.4, 10.1, 10.5, 10.8], "optB88-vdW": [9.9, 10.4, 10.7]}}}, {"equation": "Mo(MeCp)(CO)₂(NO) → C₈H₆MoNO₃* + H*, by C–H scission", "note": "By r²SCAN+rVV10 at 150 °C its H could return within a second, so its rate holds only if that H is carried off.", "vibrations": "calculated and estimated", "over_its_transition_state_from_the_bound_molecule": {"log10_prefactor_per_second_at_250_C": 13.2, "log10_rate_constant_per_second": {"r²SCAN+rVV10": [-1.9, 1.0, 2.9, 4.4], "rev-vdW-DF2": [0.5, 2.9, 4.6, 5.8], "optB88-vdW": [-0.7, 2.0, 3.8, 5.1], "spread": [2.4, 1.9, 1.7, 1.4]}}}]}, "run_times": ["placing of the adsorbate's starts, by geometry alone: 5 s on 4 vCPUs (Intel Xeon).", "relaxations with a learned potential, and not DFT, 2 runs (84 atoms): 2 to 35 s each on one shared H100.", "anneals by molecular dynamics, and relaxations with a learned potential, and not DFT, 6 runs (84 atoms): 20 to 99 s each on one shared H100.", "search for poses with the learned potential PET-MAD-S 1.6.0 and D3 (84 atoms): 903 s on 16 vCPUs (AMD EPYC).", "search for poses with the learned potential PET-OMat-S 1.0.0 and D3 (84 atoms): 626 s on 16 vCPUs (AMD EPYC).", "r²SCAN+rVV10 relaxation in our DFT code, with the learned potential PET-OMat choosing the steps (64 atoms): 380 s on 16 vCPUs (AMD EPYC).", "r²SCAN+rVV10 single point in our DFT code, with a search for lower electronic states, 24 runs (64 to 84 atoms): 351 to 1,997 s each on 16 vCPUs (AMD EPYC, Intel Xeon).", "r²SCAN+rVV10 relaxation of a molecule in our DFT code, with the learned potential PET-MAD choosing the steps (20 atoms): 102 s on 16 vCPUs (Intel Xeon).", "r²SCAN+rVV10 single point of a molecule in our DFT code, with a search for lower electronic states (20 atoms): 65 s on 16 vCPUs (AMD EPYC).", "r²SCAN+rVV10 relaxation in our DFT code, with the learned potential PET-MAD choosing the steps, 12 runs (84 atoms): 705 to 3,771 s each on 16 vCPUs (AMD EPYC, Intel Xeon).", "search for the step's paths with the learned potential PET-MAD and D3(BJ), 4 runs (84 atoms): 2,076 to 2,758 s each on 32 vCPUs (AMD EPYC).", "r²SCAN+rVV10 search for saddles and their ends in our DFT code, with the learned potential PET-MAD choosing the steps, 5 runs (84 atoms): 7,880 to 25,311 s each on 32 vCPUs (AMD EPYC, Intel Xeon).", "rev-vdW-DF2 single point in our DFT code, with a search for lower electronic states, 4 runs (64 to 84 atoms): 185 to 333 s each on 16 vCPUs (AMD EPYC, Intel Xeon).", "optB88-vdW single point in our DFT code, with a search for lower electronic states, 4 runs (64 to 84 atoms): 155 to 731 s each on 16 vCPUs (AMD EPYC, Intel Xeon).", "RPBE single point in our DFT code, with a search for lower electronic states, 4 runs (64 to 84 atoms): 143 to 700 s each on 16 vCPUs (AMD EPYC, Intel Xeon).", "rev-vdW-DF2 single point of a molecule in our DFT code, with a search for lower electronic states (20 atoms): 19 s on 16 vCPUs (AMD EPYC).", "optB88-vdW single point of a molecule in our DFT code, with a search for lower electronic states (20 atoms): 22 s on 16 vCPUs (AMD EPYC).", "RPBE single point of a molecule in our DFT code, with a search for lower electronic states (20 atoms): 14 s on 16 vCPUs (AMD EPYC).", "rev-vdW-DF2 single points on 4 structures in our DFT code, with a search for lower electronic states (84 atoms): 883 s on 16 vCPUs (AMD EPYC).", "optB88-vdW single points on 4 structures in our DFT code, with a search for lower electronic states (84 atoms): 3,859 s on 16 vCPUs (Intel Xeon).", "RPBE single points on 4 structures in our DFT code, with a search for lower electronic states (84 atoms): 2,810 s on 16 vCPUs (Intel Xeon).", "rev-vdW-DF2 single points on 3 structures in our DFT code, with a search for lower electronic states, 4 runs (84 atoms): 683 to 1,606 s each on 16 vCPUs (AMD EPYC, Intel Xeon).", "optB88-vdW single points on 3 structures in our DFT code, with a search for lower electronic states, 4 runs (84 atoms): 771 to 1,231 s each on 16 vCPUs (AMD EPYC, Intel Xeon).", "RPBE single points on 3 structures in our DFT code, with a search for lower electronic states, 4 runs (84 atoms): 685 to 1,151 s each on 16 vCPUs (AMD EPYC, Intel Xeon).", "r²SCAN+rVV10 force constants by finite differences in our DFT code, 23 runs (20 to 84 atoms): 604 to 14,417 s each on 16 vCPUs (AMD EPYC, Intel Xeon)."]}